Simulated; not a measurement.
{"formula": "LiAg2PbF8", "space_group": "P1", "property": "refractive index and optical absorption", "method": {"name": "r²SCAN by independent particles, moved to HSE06's gap, without excitons, local fields, phonons or spin–orbit coupling", "program": "dft", "known_error": "We have no test on magnets, and in our tests on 54 other crystals with direct gaps over 1.2 eV, it missed the refractive index measured below the gap by 3% on average."}, "notes": ["The onsets share the error of HSE06's gap. We have no test on such magnets, and in our tests on 44 magnetic insulators of 3d metals HSE06 missed the measured gap by 0.7 eV on average.", "The remaining notes are on the crystal's structure and ground state.", "r²SCAN can choose the wrong magnetic order, or give one to a crystal that really has none."], "caution": "Some of these results are doubtful; see the notes after them.", "values": {"refractive_index_at_long_wavelengths": 2.06, "electronic_permittivity": 4.29, "refractive_index_at_589_nm": 1.45, "refractive_index_at_589_nm_by_polarisation": {"at 14° from c": 1.18, "at 33° from b": 1.48, "at 22° from a": 1.7}, "birefringence_at_long_wavelengths": 0.584, "birefringence_at_589_nm": 0.52, "abbe_number": null, "onset_of_direct_absorption_at_1_per_μm_eV": 1.22, "onset_above_band_gap_eV": 0.03, "onset_of_direct_absorption_at_10_per_μm_eV": 1.28, "direct_absorption_at_589_nm_per_μm": 2.4, "efficiency_of_an_ideal_solar_cell_0.5_μm_thick_by_direct_absorption_percent": 30.7}, "structure": {"cell": {"a": 5.162, "b": 5.592, "c": 6.416, "alpha": 70.13, "beta": 68.55, "gamma": 89.25}, "sites": [["Li", "1a", 0, 0, 0], ["Ag", "1a", 0.5106, 0.5023, 0.0035], ["Ag", "1a", 0.737, 0.2112, 0.5712], ["Pb", "1a", 0.3022, 0.8033, 0.4517], ["F", "1a", 0.1364, 0.5459, 0.3379], ["F", "1a", 0.1996, 0.0711, 0.1755], ["F", "1a", 0.2752, 0.8835, 0.765], ["F", "1a", 0.4106, 0.4681, 0.6651], ["F", "1a", 0.5923, 0.1553, 0.324], ["F", "1a", 0.6725, 0.7552, 0.188], ["F", "1a", 0.84, 0.2635, 0.8326], ["F", "1a", 0.8663, 0.8176, 0.6365]], "relaxed_in": "r²SCAN", "starting_structure": "a calculated one from the Alexandria database"}, "ground_state": {"method": "r²SCAN", "program": "dft", "energy_above_hull_meV_per_atom": 40, "magnetic_order": "ferromagnetic"}, "notes_on_the_results": {"notes": ["Every transition is moved up by 0.94 eV, which makes the least direct gap 1.22 eV, as in HSE06. The band gap in HSE06 is 1.19 eV, and without phonons nothing is absorbed between the two.", "The transition across r²SCAN's least direct gap, at Γ, is weak: its Kane energy 2|p|²/m is 0.06 eV, as a mean over polarisations. No transition at that point up to 3.0 eV higher has a mean Kane energy of 1 eV. But absorption is strong just above that gap, so the transition across the least direct gap doesn't describe the edge.", "The polarisations' onsets lie close together: their spread, from where one reaches 1 per μm to where all do, is 0.04 eV.", "Up to 8 eV, the mean ε₂, smoothed by 0.1 eV, has peaks of 6.0 at 1.4 eV, 1.3 at 3.1 eV and 1.5 at 4.7 eV.", "Light of 589 nm lies above the direct gap, so the index there is the real part of a complex one, which we haven't tested and which can change fast with the wavelength. The mean index rises by 0.5412 from 656 to 486 nm, for an Abbe number of 0.8, which doesn't count, since the crystal absorbs at or near those wavelengths.", "The mean indices, the absorption, its onsets and the efficiency are from n and k averaged over the three principal polarisations, whose permittivities are the eigenvalues of the complex tensor. The electronic permittivity is the mean of those eigenvalues in the static limit, and so needn't be the mean index squared. At 589 nm the three polarisations have indices of 1.18, 1.48 and 1.70, and coefficients 4πk/λ of 6.7, 0.46 and 0.22 per μm. Where the polarisations differ much, a real film or powder can be far from their mean, depending on its grains' size and orientation.", "Sunlight (AM1.5G) offers 40.6 mA/cm² above the band gap of 1.19 eV, of which a film 500 nm thick on a mirror, with no reflection at its front, absorbs 37.4. With only the radiative loss of a perfect absorber with that gap, a film's efficiency would be 30.7%. That is as uncertain as the absorption near the edge.", "The shift exceeds the gap that it corrects, so the strength of the absorption near the edge is uncertain. Where that absorption is strong, the index is uncertain too, even at long wavelengths. In a magnet one shift for all transitions is crude, and those within an ion's own shell, which colour many such crystals, are missing. If p, d or f levels of Pb form a band edge, spin–orbit coupling mixes them, which can brighten a weak or forbidden transition, though not one that parity forbids.", "The remaining notes are on the crystal's structure and ground state.", "The crystal's relaxation began in space group I-4 with 12 atoms in the primitive cell, and didn't keep that symmetry.", "Without a U, the gap in r²SCAN of a compound with moments on an open d shell can be several times too narrow."]}, "run_times": {"this_property": ["HSE06 single point with band energies (12 atoms, 48 k-points, bands at 5 k-points, spin-polarised): 3.5 min on 16 vCPUs (Intel Xeon).", "PBEsol+U single point (12 atoms, 18 k-points, spin-polarised): 10 s on 4 vCPUs (Intel Xeon).", "PBEsol+U single point (12 atoms, 18 k-points, spin-polarised): 22 s on 16 vCPUs (Intel Xeon).", "PBEsol+U search for the lowest filling of the orbitals (12 atoms, 18 k-points, spin-polarised, light settings): 22 s on 4 vCPUs (Intel Xeon).", "HSE06 single point with band energies (12 atoms, 48 k-points, bands at 5 k-points, spin-polarised): 5.1 min on 16 vCPUs (Intel Xeon).", "r²SCAN single point with independent-particle optics, 2 runs (12 atoms, 294 k-points, spin-polarised): 5.6 min (1 k-point for the optics, 15 empty bands) and 49 min (36 empty bands, k·p interpolation between the k-points) on 4 vCPUs (Intel Xeon).", "Together these used 6.1 vCPU-hours."]}}